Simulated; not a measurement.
{"formula": "KCl", "space_group": "Fm-3m", "property": "the electronic and static permittivities, Born charges and optical vibrations at Γ", "method": {"name": "the dielectric response, starting from the crystal as relaxed in HSE06+D3", "program": "our DFT code", "run_in": "HSE06+D3", "as_run": ["Our DFT code calculated the response to a field and the vibrations at Γ by perturbation theory in HSE06+D3, for the relaxed crystal."], "by_quantity": ["birefringence: HSE06+D3, of the electrons alone, at long wavelengths; in size", "refractive index: HSE06+D3, of the electrons alone, at long wavelengths"], "in_general": "Perturbation theory gives the electronic permittivity and, except in most magnets, the Born charges. Where it can't take the ground state's functional, another stands in. Harmonic vibrations give the ions' part. Against measurements, r²SCAN's electronic permittivity was typically 5% off (HSE06's 2%), at worst 31% high or 66% low, and the top frequency 3%. Across 120 crystals, r²SCAN's static permittivity was typically 4% off below 20, and 21% above. Our DFT code gives the electrons' response and force constants. A repeat uses VASP. Our own scripts take slopes where runs give only forces or Berry phases, impose symmetry and sum rules, find the modes, and apply Gonze and Lee's formulas."}, "notes": ["Our DFT code calculated the response to a field and the vibrations at Γ by perturbation theory in HSE06+D3, for the relaxed crystal."], "values": {"electronic_permittivity": 2.26, "static_permittivity": 4.6, "refractive_index": 1.505, "birefringence": 0, "lowest_optical_vibration_at_Γ_in_cm⁻¹": 155, "highest_vibration_at_Γ_without_the_longitudinal_shift_in_cm⁻¹": 155, "highest_vibration_at_Γ_with_the_longitudinal_shift_in_cm⁻¹": 220}, "structure": {"cell": {"a": 6.194}, "sites": [["K", "4a", 0, 0, 0], ["Cl", "4b", 0.5, 0.5, 0.5]], "relaxed_in": "HSE06+D3", "starting_structure": "a measured one from the Crystallography Open Database"}, "notes_on_the_results": {"notes": ["Electronic permittivity ε∞, with the ions held: 2.26. Well below the gap and above the vibrations, the mean gives a refractive index of 1.505.", "Born charges in e, as means over directions: K +1.11, Cl −1.11.", "Static permittivity, with the ions free and the cell held: 4.56. The ions' part comes from the vibration at 155 cm⁻¹, whose kinetic energy is 52% Cl and 48% K.", "Optical vibrations at Γ, without the longitudinal shift, in cm⁻¹: 155* (×3). Those marked * are infrared-active. With the field that a long polar wave brings, the highest frequency in any direction is 220 cm⁻¹."]}, "run_times": {"this_calculation": ["Our DFT code, HSE06+D3 DFPT Γ-point phonons with their ground state (2 atoms, 6×6×6 k-mesh): 2.0 min on 16 vCPUs (Intel Xeon).", "Our DFT code, HSE06 single point (2 atoms, 4×4×4 k-mesh): 5 s on 16 vCPUs (Intel Xeon).", "Our DFT code, HSE06 DFPT permittivity and Born charges with their ground state (2 atoms, 4×4×4 k-mesh, 4×4×4 k-mesh for the field's response in a reduced basis, 3×3×3 k-mesh for the exact exchange in that response): 61 s on 16 vCPUs (Intel Xeon).", "Together these used 49 vCPU-minutes."]}}